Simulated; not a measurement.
{"formula": "SrNb2O6", "space_group": "P2_1/c", "property": "dielectric response", "method": {"name": "r²SCAN perturbation theory, at 0 K", "program": "dft", "known_error": "In our tests against measurements, in r²SCAN, electronic permittivities under 5, in transition metals' compounds, were typically 10% off (4 crystals), and static ones from 20 to 40 were 16% off (20, mostly measured at room temperature)."}, "notes": ["The indices and the reflectance, at normal incidence, hold well below the gap and above the vibrations, and the polarisability is by Clausius and Mossotti's relation. A single permittivity is a mean over directions, and the single index and the reflectance follow from the mean electronic permittivity. The principal indices are listed lowest first, and the birefringence is their spread.", "Tensors have x along a and y in the plane of a and b, and a Born tensor is that of the atom at its site's listed position, with a row for each direction of the field. An element's sites are numbered in the structure's order.", "The listed frequencies are harmonic, at Γ and transverse, with each degenerate set given once. Stability away from Γ wasn't calculated.", "The remaining notes are on the crystal's structure and ground state.", "In a wide-gap oxide of Ti, V, Nb, Ta, Mo or W, the gap in r²SCAN is typically 0 to 15% below the measured edge of absorption, by our tests."], "values": {"static_permittivity": 32.0, "electronic_permittivity": 4.72, "ionic_permittivity": 27.3, "refractive_index": 2.17, "principal_refractive_indices": [2.066, 2.2, 2.245], "birefringence": 0.178, "reflectance_below_the_gap": 0.136, "electronic_polarisability_Å3_per_formula_unit": 15.8, "static_permittivity_tensor": [[29.9, 0, -4.5], [0, 16.2, 0], [-4.5, 0, 49.9]], "electronic_permittivity_tensor": [[5.01, 0, -0.07], [0, 4.27, 0], [-0.07, 0, 4.87]], "born_charges_e": [{"site": "Sr", "mean": 2.69, "tensor": [[2.49, 0.08, -0.15], [0.01, 3.18, -0.22], [0, -0.1, 2.4]]}, {"site": "Nb1", "mean": 6.74, "tensor": [[7.54, -0.99, 0.02], [0.7, 5.35, -0.39], [-0.17, 1.12, 7.32]]}, {"site": "Nb2", "mean": 6.76, "tensor": [[7.44, -1.28, -0.22], [0.05, 5.54, 0.32], [-0.18, -0.92, 7.29]]}, {"site": "O1", "mean": -2.52, "tensor": [[-1.62, -0.19, -0.25], [-0.25, -2.26, -0.26], [-0.3, -0.81, -3.69]]}, {"site": "O2", "mean": -2.78, "tensor": [[-1.44, -0.05, 0.47], [-0.07, -3.39, 1.88], [0.53, 2.1, -3.51]]}, {"site": "O3", "mean": -2.8, "tensor": [[-5.52, 0.42, 0.13], [0.37, -1.47, -0.24], [0.12, -0.13, -1.41]]}, {"site": "O4", "mean": -2.79, "tensor": [[-5.83, -0.2, 0.06], [0.12, -1.33, 0.04], [0.06, 0.24, -1.22]]}, {"site": "O5", "mean": -2.77, "tensor": [[-1.42, -0.35, -0.02], [-0.35, -3.32, 1.97], [0.04, 2.15, -3.55]]}, {"site": "O6", "mean": -2.53, "tensor": [[-1.65, -0.01, -0.04], [0.12, -2.31, -0.39], [-0.1, -0.88, -3.62]]}], "infrared_active_frequencies_cm-1": [81, 90, 100, 103, 123, 132, 141, 149, 163, 170, 174, 182, 191, 204, 209, 217, 227, 228, 247, 263, 280, 301, 303, 320, 327, 339, 341, 344, 354, 361, 384, 387, 409, 411, 421, 432, 455, 461, 462, 507, 523, 555, 572, 584, 617, 623, 676, 745, 821, 852, 875], "permittivity_that_each_adds": [0.08, 0.35, 4.69, 0.0, 1.54, 0.02, 0.35, 0.08, 1.31, 0.05, 3.47, 0.89, 0.59, 0.08, 0.0, 2.02, 4.73, 0.0, 0.41, 0.03, 0.12, 0.38, 0.02, 0.58, 0.01, 0.06, 0.69, 0.36, 0.03, 0.06, 0.0, 0.02, 0.3, 0.5, 0.09, 0.31, 0.02, 0.43, 0.01, 0.07, 0.73, 0.17, 1.12, 0.01, 0.22, 0.19, 0.01, 0.03, 0.04, 0.0, 0.0], "other_optical_frequencies_cm-1": [92, 93, 100, 101, 117, 127, 139, 141, 150, 169, 187, 190, 197, 206, 206, 214, 215, 230, 231, 259, 268, 269, 272, 285, 294, 318, 321, 325, 336, 352, 354, 378, 381, 385, 391, 414, 424, 434, 444, 446, 463, 465, 552, 559, 615, 633, 634, 635, 647, 680, 685, 860, 864, 888], "highest_polar_longitudinal_frequency_cm-1": 876}, "measured": ["Measured: static permittivity 20.1 (ceramic, at microwave frequency).", "Measured: static permittivity 20.1 (ceramic, at 6.5 GHz).", "Measured: static permittivity 28 (polycrystal, 92% dense, 295 K, dielectric spectroscopy)."], "structure": {"cell": {"a": 7.717, "b": 5.601, "c": 11.046, "beta": 90.32}, "sites": [["Sr", "4e", 0.2499, 0.0352, 0.0391], ["Nb", "4e", 0.0122, 0.5258, 0.144], ["Nb", "4e", 0.4764, 0.0336, 0.3573], ["O", "4e", 0.0336, 0.7187, 0.9743], ["O", "4e", 0.0483, 0.6373, 0.712], ["O", "4e", 0.2486, 0.1408, 0.3711], ["O", "4e", 0.2508, 0.0328, 0.6462], ["O", "4e", 0.4491, 0.6421, 0.7129], ["O", "4e", 0.4668, 0.7195, 0.9743]], "relaxed_in": "r²SCAN", "starting_structure": "a measured one from the Crystallography Open Database"}, "ground_state": {"method": "r²SCAN", "program": "dft", "energy_above_hull_meV_per_atom": 0, "magnetic_order": "none"}, "notes_on_the_results": {"notes": ["Of the 27.3 that the ions add to the mean permittivity, 4.73 comes from the vibration at 227 cm⁻¹ (kinetic energy 76% O and 20% Nb), 4.69 from that at 100 cm⁻¹ (46% Sr, 35% Nb and 19% O) and 3.47 from that at 174 cm⁻¹ (40% O, 31% Sr and 29% Nb). The lowest vibration that adds 0.1 or more is at 90 cm⁻¹ (81% Nb and 13% O), and adds 0.35. The polar vibrations' mean frequency, weighted by what each adds and taken over inverse squares, is 163 cm⁻¹.", "The lowest optical vibration's kinetic energy is 57% Nb, 31% Sr and 12% O, and the highest one's 96% O.", "The structure's symmetry forbids piezoelectricity."]}, "run_times": {"this_property": ["r²SCAN DFPT Γ-point phonons, permittivity and Born charges with their ground state (36 atoms, 24 k-points, 128-point k-mesh for the field's response in a reduced basis): 34 min on 16 vCPUs (AMD EPYC)."]}}